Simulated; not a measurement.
{"formula": "AgCuSe", "space_group": "Pnma", "property": "spin–orbit splittings at the band edges", "method": {"name": "r²SCAN with spin–orbit coupling", "program": "dft", "known_error": "In our tests on 11 semiconductors with no atom heavier than tellurium, r²SCAN's split-off energies were typically 5% under the measured ones (in Carrier and Wei, arXiv:cond-mat/0403409), while its gaps are usually too narrow, and its spin splittings have had only one test against measurement (Sakano et al., arXiv:1205.3005)."}, "notes": ["The bands, and so the gap, were made self-consistent with spin–orbit coupling, with no atom moved.", "The crystal has an inversion, which with time reversal keeps every level twofold, so no band's spins are split.", "Coordinates of k are in the reciprocal axes of the conventional cell.", "The remaining notes are on the crystal's structure and ground state.", "r²SCAN puts Cu's and Ag's filled d levels too high, so such a compound's gap is typically 0.6 to 1.1 eV too narrow, and can close."], "values": {"r²SCAN_gap_without_the_coupling_eV": 0.36, "r²SCAN_gap_with_the_coupling_eV": 0.36, "valence_top_at": "near k = (0, 0, 0.08)", "conduction_bottom_at": "Γ", "valence_spin_splitting_meV": 0, "valence_spin_splitting_coefficient_α_eV_Å": 0, "conduction_spin_splitting_meV": 0, "conduction_spin_splitting_coefficient_α_eV_Å": 0}, "structure": {"cell": {"a": 7.992, "b": 4.133, "c": 6.978}, "sites": [["Ag", "4c", 0.0276, 0.25, 0.1499], ["Cu", "4c", 0.2319, 0.25, 0.8129], ["Se", "4c", 0.2146, 0.25, 0.4663]], "relaxed_in": "r²SCAN", "starting_structure": "a calculated one from the Open Quantum Materials Database"}, "ground_state": {"method": "r²SCAN", "program": "dft", "energy_above_hull_meV_per_atom": 27, "magnetic_order": "none"}, "notes_on_the_results": {"notes": ["Without the coupling, neither edge is a threefold level that lies clear of the other bands, so no split-off energy is given.", "The remaining notes are on the crystal's structure and ground state.", "Another structure of this formula, one from Alexandria in space group C2/m, lies 19 meV per atom below the crystal."]}, "run_times": {"this_property": ["r²SCAN+SOC single point with band energies (12 atoms, 60 k-points, with a search for the band edges over many further k-points): 57 s on 16 vCPUs (Intel Xeon)."]}}